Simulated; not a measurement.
{"formula": "Rb2NbNiS4", "space_group": "Fddd", "property": "altermagnetism and spin splitting", "method": {"name": "r²SCAN+rVV10", "program": "dft", "known_error": "Its classing of a given order agreed with a second analysis for all 137 antiferromagnets in our tests, so it is as sure as the calculated order and structure."}, "notes": ["The remaining notes are on the crystal's structure and ground state.", "r²SCAN's large moments can open a gap in a chalcogenide or pnictide of Fe, Co or Ni that is really a metal, as FeSe is, though a real gap may also be over twice as wide.", "r²SCAN+rVV10 can choose the wrong magnetic order, or give one to a crystal that really has none."], "caution": "The crystal's structure or ground state is in some doubt; see the notes after the results.", "structure": {"origin_choice": 2, "cell": {"a": 5.549, "b": 13.234, "c": 23.719}, "sites": [["Rb", "16g", 0.125, 0.125, 0.4475], ["Ni", "8a", 0.125, 0.125, 0.125], ["Nb", "8b", 0.125, 0.125, 0.625], ["S", "32h", 0.1227, 0.2783, 0.3207]], "relaxed_in": "r²SCAN+rVV10", "starting_structure": "a calculated one, made by putting other elements into a structure from the Materials Project or the Crystallography Open Database and relaxing it with the learned potential PET-OMat"}, "values": {"is_altermagnet": false, "largest_spin_moment_within_a_sphere_μB": 0.83}, "ground_state": {"method": "r²SCAN+rVV10", "program": "dft", "energy_above_hull_meV_per_atom": 27, "magnetic_order": "antiferromagnetic"}, "notes_on_the_results": {"notes": ["In the calculated order, spins are opposed in all of the Ni–Ni pairs at 5.55 Å and in 1/4 at 6.93 Å. The real crystal's pattern can be another.", "It isn't an altermagnet, since a translation takes one spin's atoms to the other's, which makes the two spins' bands the same at every k-point. None of the orders that were searched is one.", "The remaining notes are on the crystal's structure and ground state.", "In its magnetic order, a distortion strains the crystal by up to 0.3% and shifts atoms by up to 0.05 Å, which is averaged out in the structure that is given."]}}